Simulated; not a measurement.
{"formula": "AgPH2Se4", "space_group": "P1", "property": "refractive index and optical absorption", "method": {"name": "r²SCAN by independent particles, moved to HSE06's gap, without excitons, local fields, phonons or spin–orbit coupling", "program": "dft", "known_error": "In our tests on 54 crystals with direct gaps over 1.2 eV, it missed the refractive index measured below the gap by 3% on average, while Abbe numbers were about a quarter too high, and absorption near the edge was often only half the measured."}, "notes": ["Local fields, which are strong in a molecule or a molecular ion, would lower the index most along its bonds, and can halve the birefringence.", "The onsets share the error of HSE06's gap. In our tests on 80 compounds of Cu or Ag, HSE06 missed the measured gap by 0.35 eV on average, and was usually too narrow.", "Coordinates of k are in the reciprocal axes of the conventional cell.", "The remaining notes are on the crystal's structure and ground state.", "r²SCAN puts Cu's and Ag's filled d levels too high, so such a compound's gap is typically 0.6 to 1.1 eV too narrow, and can close."], "values": {"refractive_index_at_long_wavelengths": 2.38, "electronic_permittivity": 5.64, "refractive_index_at_589_nm": 2.6, "refractive_index_at_589_nm_by_polarisation": {"at 27° from b": 2.47, "at 41° from a": 2.58, "at 57° from c": 2.73}, "birefringence_at_long_wavelengths": 0.189, "birefringence_at_589_nm": 0.258, "abbe_number": null, "onset_of_direct_absorption_at_1_per_μm_eV": 2.65, "onset_above_band_gap_eV": 0.18, "onset_of_direct_absorption_at_10_per_μm_eV": 2.84, "direct_absorption_at_589_nm_per_μm": 0, "efficiency_of_an_ideal_solar_cell_0.5_μm_thick_by_direct_absorption_percent": 8.9}, "structure": {"cell": {"a": 5.949, "b": 6.19, "c": 6.582, "alpha": 116.36, "beta": 116.25, "gamma": 90.34}, "sites": [["Ag", "1a", 0, 0, 0], ["P", "1a", 0.7422, 0.2418, 0.505], ["H", "1a", 0.338, 0.0015, 0.5162], ["H", "1a", 0.6525, 0.53, 0.923], ["Se", "1a", 0.1018, 0.2132, 0.7742], ["Se", "1a", 0.4028, 0.899, 0.3025], ["Se", "1a", 0.6054, 0.5785, 0.7087], ["Se", "1a", 0.7462, 0.2946, 0.2055]], "relaxed_in": "r²SCAN", "starting_structure": "a calculated one from the Alexandria database"}, "ground_state": {"method": "r²SCAN", "program": "dft", "energy_above_hull_meV_per_atom": 27, "magnetic_order": "none"}, "notes_on_the_results": {"notes": ["Every transition is moved up by 0.65 eV, which makes the least direct gap 2.65 eV, as in HSE06. The band gap in HSE06 is 2.47 eV, and without phonons nothing is absorbed between the two.", "The transition across r²SCAN's least direct gap, at a point near k = (0.4, 0.35, −0.63), is weak: its Kane energy 2|p|²/m is 0.37 eV, as a mean over polarisations. The first transition at that point whose mean Kane energy is 1 eV or more lies 1.48 eV higher.", "The polarisations' onsets lie close together: their spread, from where one reaches 1 per μm to where all do, is 0.08 eV.", "Up to 10 eV, the mean ε₂, smoothed by 0.1 eV, has peaks of 4.3 at 3.3 eV, 6.1 at 4.6 eV and 6.6 at 8.4 eV.", "The mean index rises by 0.2938 from 656 to 486 nm, for an Abbe number of 5.4, which doesn't count, since the crystal absorbs at or near those wavelengths.", "Sunlight (AM1.5G) offers 6.5 mA/cm² above the band gap of 2.47 eV, of which a film 500 nm thick on a mirror, with no reflection at its front, absorbs 4.5 by direct transitions. With only the radiative loss of a perfect absorber with that gap, a film's efficiency would be 8.9%."]}, "run_times": {"this_property": ["HSE06 single point with band energies (8 atoms, 60 k-points, bands at 8 k-points): 35 s on 16 vCPUs (Intel Xeon).", "r²SCAN single point with independent-particle optics (8 atoms, 100 k-points, 81 bands, k·p interpolation between the k-points): 44 s on 4 vCPUs (AMD EPYC).", "r²SCAN single point with independent-particle optics (8 atoms, 100 k-points, 1 k-point for the optics, 15 empty bands): 20 s on 4 vCPUs (AMD EPYC).", "Together these used 14 vCPU-minutes."]}}